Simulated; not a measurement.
{"material": "amorphous Ta₃₈Nb₃₀Zr₂₂Y₁₀ oxide", "nominal_atomic_percent": {"Nb": 9.12, "O": 69.6, "Ta": 11.55, "Y": 3.04, "Zr": 6.69}, "how_its_cells_were_made": "The learned potential PET-MAD-S 1.6 cooled 6 melts of about 102 atoms (starting temperature 4100 to 4500 K) at 91 to 99 K/ps, with its pressure corrected to DFT's, to 45% of their starting temperature, and then to 300 K in a few ps. VASP, in r²SCAN+rVV10 without spin, then relaxed each glass's atoms and volume at 0 K. Springs kept the hot anions from pairing. So fast a quench leaves more disorder than a real glass has, and the composition may really crystallise or unmix.", "cell": "Number 3 of 6. One cell's values scatter about the glass's.", "atoms_in_the_cell": {"Nb": 10, "O": 69, "Ta": 11, "Y": 3, "Zr": 6}, "structure": {"method": "A learned potential's quench, last relaxed in r²SCAN+rVV10 by our DFT code.", "cubic_cell_side_angstrom": 11.093, "positions_angstrom": {"Nb": [[5.82, 9.1, 3.13], [8.0, 8.51, 5.85], [5.69, 4.05, 4.09], [0.71, 3.88, 11.0], [4.12, 5.33, 10.11], [1.77, 0.15, 6.18], [2.88, 8.13, 4.03], [8.65, 2.94, 1.54], [1.23, 0.67, 9.27], [6.56, 9.6, 8.61]], "O": [[3.4, 7.09, 10.5], [2.21, 2.85, 0.47], [3.2, 10.96, 9.78], [9.39, 9.53, 4.97], [8.22, 1.09, 0.8], [7.93, 4.83, 8.1], [2.77, 3.2, 2.92], [3.46, 0.79, 1.7], [0.31, 0.01, 7.63], [9.7, 2.61, 7.72], [2.37, 7.04, 2.68], [9.36, 10.52, 2.78], [1.95, 4.3, 6.35], [8.56, 7.05, 6.69], [3.2, 6.07, 8.17], [6.01, 5.61, 3.22], [9.31, 9.58, 0.3], [10.3, 4.2, 9.9], [0.55, 7.88, 4.55], [0.1, 2.77, 4.46], [8.37, 1.88, 3.35], [7.35, 7.87, 4.18], [5.43, 2.79, 2.68], [10.43, 2.57, 1.08], [0.33, 10.95, 4.98], [1.06, 2.42, 9.49], [1.8, 5.17, 10.13], [0.33, 5.22, 1.29], [7.63, 10.77, 9.73], [8.01, 3.57, 11.0], [2.55, 1.04, 7.77], [5.31, 1.63, 11.04], [0.59, 6.82, 7.73], [8.59, 6.61, 0.81], [10.22, 0.63, 9.76], [2.45, 8.66, 8.68], [8.83, 0.97, 5.91], [8.31, 4.39, 2.59], [0.49, 11.09, 2.31], [5.52, 9.86, 10.57], [5.46, 10.84, 7.88], [3.85, 3.81, 8.95], [0.01, 8.35, 2.1], [2.79, 9.71, 5.95], [2.44, 1.63, 5.19], [6.31, 10.69, 1.96], [2.63, 9.06, 0.53], [1.1, 11.07, 0.04], [1.09, 5.21, 3.98], [6.41, 7.95, 1.87], [6.79, 10.37, 4.52], [4.34, 4.35, 0.61], [6.33, 8.33, 6.88], [4.02, 9.41, 2.6], [5.29, 5.82, 6.81], [4.0, 4.31, 4.93], [7.76, 7.88, 9.25], [9.72, 6.44, 3.39], [1.88, 9.71, 3.46], [7.09, 3.75, 5.18], [4.75, 8.2, 4.6], [4.77, 2.88, 6.91], [5.84, 5.71, 9.66], [5.07, 8.23, 8.87], [7.56, 1.96, 8.81], [2.71, 6.92, 5.53], [0.16, 7.5, 10.29], [10.2, 5.02, 5.99], [8.17, 9.93, 7.39]], "Ta": [[10.95, 9.61, 3.65], [2.27, 10.48, 1.69], [3.87, 4.49, 6.96], [3.73, 9.14, 10.09], [1.6, 6.96, 9.24], [8.37, 0.22, 4.25], [3.86, 2.69, 1.49], [1.8, 3.37, 4.57], [8.67, 3.5, 9.09], [0.35, 6.51, 2.67], [6.55, 0.28, 0.26]], "Y": [[4.55, 1.63, 8.65], [9.25, 3.23, 5.47], [4.04, 7.96, 6.88]], "Zr": [[9.28, 7.83, 10.62], [6.83, 6.48, 8.03], [10.19, 0.17, 0.74], [7.81, 6.45, 2.63], [9.03, 0.64, 8.09], [0.61, 6.12, 5.85]]}}, "density": {"method": "The volume that VASP's r²SCAN+rVV10 gave after the learned potential's quench.", "known_error": "It was 4% from the measured density (root mean square) in 45 oxide glasses and dense films.", "g_per_cm3": 5.88}, "thermal_conductivity": {"method": "Calculated by the harmonic theory of Allen and Feldman, in r²SCAN+rVV10 without spin, by our plane-wave PAW DFT code. That relaxed the cell's atoms again at its volume, to 0.003 eV/Å, and found its force constants by perturbation theory, at 500 eV and Γ. They were interpolated to 4×4×4 wavevectors, with the long-ranged forces of the Born charges. A mode's diffusivity sums its couplings to the others by the heat flux, and we gave that sum's delta function a Gaussian's standard deviation of 1.1 meV, which is four spacings of the lower half of the modes. The modes have Bose–Einstein statistics, and the structure is frozen at every temperature. Anharmonicity, the long free paths of sound waves, any electrons' heat and a film's interfaces are left out.", "known_error": "It usually reads low, and it failed its check on films. For about 55 bulk oxide glasses at room temperature, it gave a median 0.8 of the measured value, and 0.65 to 1.1 for eight in ten. About a quarter of those were measured as diffusivities, which we multiplied by our own heat capacities. For 19 oxide and nitride films the median was 0.8 too, but that range was 0.5 to 1.6, and it predicted the changes between one laboratory's films no better than assuming none. In–Zn and In–Ga–Zn oxides read 0.45 to 0.75, and no oxide of Hf or Zr could be checked. Other temperatures are nearly unchecked, and the cold values can be much lower still, as Si₃N₄'s was at 100 K.", "at_300_k_w_per_m_k": 0.729, "along_x_y_and_z_at_300_k_w_per_m_k": [0.696, 0.748, 0.744], "by_temperature_w_per_m_k": {"100 K": 0.371, "150 K": 0.506, "200 K": 0.603, "250 K": 0.676, "300 K": 0.729, "400 K": 0.8, "500 K": 0.841, "600 K": 0.867}}, "dielectric_response": {"method": "Perturbation theory in r²SCAN+rVV10 by our DFT code, on a shifted 2×2×2 mesh, with the ions' part from the harmonic modes at Γ. One soft mode can dominate that part in a cell.", "known_error": "These weren't themselves checked against measurements. In 356 oxide cells both constants were a median 2% above those of a method in VASP, whose static constant erred by about 25% against measured oxides. That one was 1.6 to 1.8 times too high for five of nine films with much La or Zr, and only 0.4 to 0.6 of the four highest measured constants, those of Nb₂O₅, SrTa₂O₆, LaLuO₃ and a bismuth borate.", "electronic_dielectric_constant": 4.38, "static_dielectric_constant": 18.8, "mean_born_charges_e": {"Nb": 5.65, "O": -2.45, "Ta": 6.1, "Y": 4.26, "Zr": 5.4}}, "run_times": ["r²SCAN+rVV10 relaxation, perturbation theory with a field and Allen–Feldman sums in our DFT code (99 atoms): 462 s on 16 vCPUs (AMD EPYC)."]}